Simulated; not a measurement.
{"formula": "Ti5MoPt2", "space_group": "I4/mmm", "property": "orbital make-up of the electronic states", "method": {"name": "r²SCAN, with Löwdin's projections of the states", "program": "our DFT code", "known_error": "In our tests on 61 crystals, our DFT code and VASP agreed within 0.05 eV on a centre and 1 point on a share nine times in ten, but another choice of orbitals often changes a share by 10 to 60% of itself, and typically moves a centre by 0.1 eV, or by 0.3 for an early metal's d and 0.7 for a metal's p."}, "notes": ["Our DFT code projects the states on free atoms' orbitals, made orthogonal by Löwdin's method, and our own script averages over energy, so counts and shares are approximate.", "A shell's centre is the mean energy of the middle 80% of its filled states, over all its element's atoms, and its marks are the means around their 10% and 90% points. Its count includes its share of the bonds, so a formally empty shell has one too.", "Energies are from the Fermi level, and states are counted down to −12 eV, or −17 for Ti 3d and Mo 4d. A shell may have gaps between its marks, so its centre is a mean and needn't be a level. Weight in a distant band can pull a mark far out, and the centre too.", "Densities of states are of both spins, and are converged to about 5%, except beside narrow peaks and in dips. Those at the Fermi level are averaged over about 0.1 eV, so beside a steep edge they take in its tail.", "The rest of the states lies in shells that aren't named, such as most elements' outer s, or in no orbital, as between the atoms. Most metals' empty p shells aren't projected on, so their neighbours' counts and shares take in part of that weight.", "These states are calculated without spin–orbit coupling, which would split Pt 5d.", "The remaining notes are on the crystal's structure and ground state.", "r²SCAN can give a metal moments that are too large, or that the real one lacks, and can choose the wrong order."], "caution": "The crystal's structure or ground state is in some doubt; see the notes after the results.", "structure": {"cell": {"a": 4.515, "c": 12.471}, "sites": [["Ti", "2a", 0, 0, 0], ["Ti", "8g", 0, 0.5, 0.1244], ["Mo", "2b", 0, 0, 0.5], ["Pt", "4e", 0, 0, 0.2459]], "relaxed_in": "r²SCAN", "starting_structure": "a calculated one from the Alexandria database"}, "values": {"filled_shells": {"Ti 3d": {"electrons_per_atom": 2.9, "centre_eV": -1.72, "lower_mark_eV": -4.5, "upper_mark_eV": -0.4}, "Mo 4d": {"electrons_per_atom": 5.5, "centre_eV": -1.76, "lower_mark_eV": -3.4, "upper_mark_eV": -0.8}, "Pt 5d": {"electrons_per_atom": 8.9, "centre_eV": -4.24, "lower_mark_eV": -5.3, "upper_mark_eV": -2.3}}, "states_at_the_fermi_level_per_eV_per_atom": 0.6, "mean_states_per_eV_per_atom_in_ranges_from_the_fermi_level": {"−1.5 to 0 eV": 1.04, "−0.3 to 0 eV": 0.68, "0 to 0.3 eV": 0.73, "0 to 1.5 eV": 1.06}, "shares_at_the_fermi_level_percent": {"Ti 3d": 67, "Pt 5d": 8, "Mo 4d": 7, "the rest": 18}, "states_at_the_fermi_level_per_eV_per_atom_of_its_element": {"Ti 3d": 0.64, "Mo 4d": 0.32, "Pt 5d": 0.2}}, "ground_state": {"method": "r²SCAN", "program": "our DFT code", "energy_above_hull_meV_per_atom": 98, "magnetic_order": "antiferromagnetic"}, "notes_on_the_results": {"notes": ["Within 1.5 eV of the Fermi level the density of states, per eV and atom and averaged over about 0.1 eV, is highest (1.60) at the lower end of that range. Within 1.5 eV of the Fermi level it is lowest (0.60) at the Fermi level.", "The remaining notes are on the crystal's structure and ground state.", "In its magnetic order, a distortion strains the crystal by up to 0.3%, which is averaged out in the structure that is given."]}, "run_times": {"this_property": ["Our DFT code, r²SCAN single point with density of states (16 atoms, 324 k-points, 2,048-point k-mesh for the density of states, spin-polarised): 3.7 min on 16 vCPUs (Intel Xeon)."]}}